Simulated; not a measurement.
{"fragment": "NH2NH", "formula": "H3N2", "covered_by": "hfac*, 3 in the cell, or 1.7 a nm²", "abbreviations": {"hfac": "hexafluoroacetylacetonate, C5HO2F6"}, "face": "Rh(211)", "about": "Part of a network of reactions for the thermal atomic layer deposition of Rh on itself. The slab was cut from the crystal at rev-vdW-DF2's lattice (a = 3.811 Å), and is 8.4 Å thick, with its lowest 50% of atoms held. It has (111) terraces three atoms wide, between (100) steps. In rev-vdW-DF2's tests of this slab with Cl, CO and an adatom, a finer k-mesh than the energies' moved an energy of adsorption by up to 0.02 eV (1.3%), a wider cell (where the site was the same) by 0.006 eV (0.4%), and more held layers by 0.03 eV (1.7%), where the percentages are of those energies' mean size. The clean slab has no moment in rev-vdW-DF2, but r²SCAN+rVV10 has a magnetic state that is 2 meV an atom lower, which isn't used.", "method": "Plane-wave PAW DFT in our DFT code. rev-vdW-DF2 made the structures and vibrations, from starts that learned potentials proposed, and r²SCAN+rVV10, optB88-vdW and RPBE are single points on those structures. optB88-vdW is close kin to rev-vdW-DF2, so their agreement shows little. RPBE has no dispersion, so it binds large fragments too weakly, to the slab and to each other. A star marks what is adsorbed. Energies are electronic, with no zero-point energy unless they say so. PET-MAD ran with D3 dispersion. The slab is Rh120, with its lowest 60 atoms held, in a cell of 1.78 nm² by 27.5 Å, with a dipole correction. Its k-mesh is 2×2 shifted for structures and 2×2 shifted for energies, which are extrapolated from a Gaussian smearing of 0.2 eV. Each energy had a search for lower electronic states. rev-vdW-DF2's also tested for a magnet, and the other methods have spin only where it found one. In a bond or a structure the slab's atoms are marked (s) and the layer's (l), and z is from the slab's highest atom under the layer alone. Atoms count as bonded within 1.22 times the sum of their covalent radii plus 0.1 Å, and hollows of different stacking aren't told apart. Wavenumbers are with the slab held still, so by the reduced mass the stretch of a bond to one of its atoms is too low, by up to about half where that atom is much the lighter. The layer is held still too, so the stretch of a heavy atom's bond to one of its light atoms can be several times too low. The layer's copies are spectators, and whatever the equation names is added to them. Every structure has that same count, which stay whole on the slab but are arranged anew, and its energy is taken against the layer alone, as its own search arranged it, which needn't be the lowest way. What is added can squeeze the spectators into the rest of a small cell, which can cost more than on a wide face at this coverage. Only a metal atom that is added, bare or in a complex, may bond to spectators, and not if one of its ligands is their like. Any other bond to one counts as another species, and so as another step. Whether such a layer would form, or last at a process's temperature, isn't tested here.", "the_layer_alone_in_rev-vdW-DF2": {"copies_by_their_bonds": {"C to 1 Rh (×2); O to 1 Rh (×2)": 3}}, "known_errors": ["Against 9 binding energies of H, O and small molecules on Ru, Rh and Ir, derived from measurements, the mean absolute error was 0.33 eV (29% of the mean size) in rev-vdW-DF2, 0.49 (43%) in r²SCAN+rVV10, 0.33 (29%) in optB88-vdW and 0.29 (25%) in RPBE. In rev-vdW-DF2, all of them were too strong. RPBE's error is mostly that of NH₃ and two alkanes, which it binds too weakly or not at all. In rev-vdW-DF2, 7 differences between them of over 0.2 eV (0.61 on average) were 25% off, and 100% had the right sign. So rev-vdW-DF2 missed our pass mark (0.2 eV and 25%, with differences under 50% off and 85% right in sign). Trends between faces are barely tested. No measured case had a halogen, a precursor or a large ligand, or was on Mo or a compound.", "That check is of clean faces. Among spectators only two values were checked, water's binding among O on Ru and CO's barrier to burning among O on Rh (with 0.44 of a layer, against the measured 0.5), and the mean absolute error was 0.18 eV (20% of the mean size) in rev-vdW-DF2, 0.33 (37%) in r²SCAN+rVV10, 0.18 (21%) in optB88-vdW and 0.27 (30%) in RPBE. These are too few for a pass.", "A lower arrangement may exist. A fragment that is no step's reactant has seldom had such a start.", "Of 161 random states and tops on covered faces, a search twice as long from another seed found one lower by over 0.1 eV for 29 (18%), by 1.12 eV at most, and only a higher one for 25. It found one for 1 of the 2 that had none.", "In 14 random cases with no spin in the narrower cells, VASP's r²SCAN+rVV10 gave the saddles' heights over their two ends within 0.008 eV of this program's on average (1.0% of their mean size), and 0.04 eV at worst."], "search": "The learned potential PET-MAD relaxed 66 starts, and then 32 changes to the lowest. Some were set aside, as it bonded to a spectator (1 start). Another learned potential relaxed the lowest again. DFT relaxed 4 of the proposed structures.", "reaction": "2 NH3(g) → NH2NH* + 1.5 H2(g)", "its_energy_eV": {"covered": {"rev-vdW-DF2": 0.19, "r²SCAN+rVV10": 0.14, "optB88-vdW": 0.18, "RPBE": 1.62, "range": "1.48 eV, 278% of their mean size (0.05 eV without RPBE)", "signs": "agree"}, "clean": {"rev-vdW-DF2": 0.3, "r²SCAN+rVV10": 0.29, "optB88-vdW": 0.32, "RPBE": 1.3}}, "rise_from_the_clean_face_eV": {"rev-vdW-DF2": -0.12, "r²SCAN+rVV10": -0.15, "optB88-vdW": -0.14, "RPBE": 0.33, "range": "0.48 eV, 259% of their mean size (0.03 eV without RPBE)", "signs": "differ, but only by RPBE's"}, "in_rev-vdW-DF2": {"bonded": "N to 2 Rh; N to 1 Rh", "bonded_on_the_clean_face": "N to 2 Rh; N to 1 Rh", "bonds_to_the_slab_Å": {"N1–Rh(s)": [2.05, 2.05], "N3–Rh(s)": [2.13]}, "own_bonds_Å": {"N1–H2": 1.05, "N1–N3": 1.4, "N3–H4": 1.03, "N3–H5": 1.02}, "bader_charge_e": 0.08, "bader_charges_e": {"N1": -0.61, "H2": 0.47, "N3": -0.65, "H4": 0.44, "H5": 0.43}, "work_function_eV": {"the_layer_alone": 5.8, "with_it": 5.56}, "wavenumbers_cm-1": "124 196 315 337 450 623 827 857 1047 1154 1418 1559 3023 3327 3451", "to_the_nearest_spectators_Å": ["H2–O(l) 1.89", "H2–F(l) 3.22", "H4–O(l) 3.41"], "structure_Å": "N1 0.00 0.00 1.24; H2 0.97 0.36 1.38; N3 -0.93 0.67 2.04; H4 -0.54 1.35 2.70; H5 -1.66 0.06 2.44; Rh(s) -1.06 1.23 -0.01; Rh(s) -0.49 -1.53 -0.04; O(l) 2.71 1.07 1.12; F(l) 2.92 -1.99 2.39; O(l) -1.37 4.54 1.85"}, "notes": ["Some of the clean face's values are from a cell of another width."], "run_times": ["a search for a fragment's layers with the learned potential PET-MAD (218 atoms): 7,872 s on 16 vCPUs (AMD EPYC).", "anneals by molecular dynamics, and relaxations with a learned potential, and not DFT (162 atoms): 142 s on one shared H100.", "relaxations with a learned potential, and not DFT, 2 runs (162 to 167 atoms): 2 to 3 s each on one shared H100.", "rev-vdW-DF2 relaxation of a slab in our DFT code, 9 runs (162 to 167 atoms): 321 to 1,910 s each on 16 vCPUs (AMD EPYC, Intel Xeon).", "rev-vdW-DF2 single point on a slab in our DFT code, with a search for lower electronic states, 3 runs (162 to 167 atoms): 86 to 798 s each on 16 vCPUs (AMD EPYC).", "a search for a fragment's poses with the learned potential PET-MAD (125 atoms): 307 s on 16 vCPUs (AMD EPYC).", "a search for a fragment's poses among spectators with the learned potential PET-MAD (167 atoms): 1,200 s on 16 vCPUs (AMD EPYC).", "r²SCAN+rVV10 single point on a slab in our DFT code, with a search for lower electronic states, 2 runs (162 to 167 atoms): 400 to 538 s each on 16 vCPUs (AMD EPYC).", "optB88-vdW single point on a slab in our DFT code, with a search for lower electronic states, 2 runs (162 to 167 atoms): 151 to 442 s each on 16 vCPUs (AMD EPYC, Intel Xeon).", "RPBE single point on a slab in our DFT code, with a search for lower electronic states, 2 runs (162 to 167 atoms): 92 to 133 s each on 16 vCPUs (AMD EPYC, Intel Xeon).", "rev-vdW-DF2 force constants of an adsorbate by finite differences in our DFT code (167 atoms): 5,521 s on 16 vCPUs (Intel Xeon)."]}